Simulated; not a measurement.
{"formula": "La4AlGe3", "space_group": "Pmm2", "property": "Bader charges", "method": {"name": "r²SCAN, with Bader's analysis of the density", "program": "our DFT code", "known_error": "In our tests on over 100 crystals, our DFT code's and VASP's mean charges of an element differed by 0.01 e in the median, and by about 0.3 e at most, in perchlorates, where our DFT code's match a calculation with all the electrons."}, "notes": ["Sites are numbered by element in the order of the structure's list, and are given only where an element's atoms differ by 0.05 e or more.", "A Bader charge is not an oxidation state: in a salt it's usually smaller, and in an alloy it also counts how the atoms share the space.", "Our own script averages the atoms' charges, and gives any maximum of the density on a bond between two like atoms of a non-metal or metalloid to those atoms.", "Electrons between the atoms, as in an electride, count as an atom's unless the density has a maximum there.", "The remaining notes are on the crystal's structure and ground state.", "r²SCAN can give a metal moments that are too large, or that the real one lacks, and can choose the wrong order."], "values": {"mean_charges_e": {"La": 1.22, "Al": -0.35, "Ge": -1.51}, "charges_of_unlike_sites_e": {"La1": 1.23, "La2": 1.26, "La3": 1.25, "La4": 1.15, "Ge1": -1.24, "Ge2": -2.06, "Ge3": -1.23}, "mean_basin_volumes_Å3": {"La": 26.5, "Al": 24.5, "Ge": 30.2}}, "structure": {"cell": {"a": 4.159, "b": 4.596, "c": 11.567}, "sites": [["La", "1a", 0, 0, 0], ["La", "1b", 0, 0.5, 0.4948], ["La", "1c", 0.5, 0, 0.2798], ["La", "1d", 0.5, 0.5, 0.7831], ["Al", "1a", 0, 0, 0.7042], ["Ge", "1b", 0, 0.5, 0.2128], ["Ge", "1c", 0.5, 0, 0.567], ["Ge", "1d", 0.5, 0.5, 0.0677]], "relaxed_in": "r²SCAN", "starting_structure": "a calculated one from the Alexandria database"}, "ground_state": {"method": "r²SCAN", "program": "our DFT code", "energy_above_hull_meV_per_atom": 64, "magnetic_order": "ferrimagnetic", "kind_of_order_is_decided_in_this_method": false}, "run_times": {"this_property": ["Our DFT code, r²SCAN single point with Bader charges (8 atoms, 432 k-points, spin-polarised): 52 s on 16 vCPUs (AMD EPYC)."]}}